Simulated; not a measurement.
{"formula": "CuFeCr4S8", "space_group": "F-43m", "property": "orbital make-up of the electronic states", "method": {"name": "r²SCAN, with Löwdin's projections of the states", "program": "our DFT code", "known_error": "In our tests on 61 crystals, our DFT code and VASP agreed within 0.05 eV on a centre and 1 point on a share nine times in ten, but another choice of orbitals often changes a share by 10 to 60% of itself, and typically moves a centre by 0.1 eV, or by 0.3 for an early metal's d and 0.7 for a metal's p."}, "notes": ["Our DFT code projects the states on free atoms' orbitals, made orthogonal by Löwdin's method, and our own script averages over energy, so counts and shares are approximate.", "A shell's centre is the mean energy of the middle 80% of its filled states, over all its element's atoms, and its marks are the means around their 10% and 90% points. Its count includes its share of the bonds, so a formally empty shell has one too.", "Energies are from the valence-band top, and states are counted down to −12 eV, or −17 for Cr 3d and S 3p. A shell may have gaps between its marks, so its centre is a mean and needn't be a level. Weight in a distant band can pull a mark far out, and the centre too.", "The shares of the highest filled and the lowest empty state are means over any states that are degenerate with them. Those within 0.3 eV can differ, since a flatter band nearby can outweigh that state.", "The rest of the states lies in shells that aren't named, such as most elements' outer s, or in no orbital, as between the atoms. Most metals' empty p shells aren't projected on, so their neighbours' counts and shares take in part of that weight.", "The remaining notes are on the crystal's structure and ground state.", "r²SCAN's large moments can open a gap in a chalcogenide or pnictide of Fe, Co or Ni that is really a metal, as FeSe is, though a real gap may also be over twice as wide.", "r²SCAN can choose the wrong magnetic order, or give one to a crystal that really has none."], "values": {"filled_shells": {"Cu 3d": {"electrons_per_atom": 9.7, "centre_eV": -1.87, "lower_mark_eV": -3.8, "upper_mark_eV": -0.6}, "Fe 3d": {"electrons_per_atom": 6.2, "centre_eV": -4.22, "lower_mark_eV": -5.6, "upper_mark_eV": -1.3}, "Cr 3d": {"electrons_per_atom": 4.7, "centre_eV": -2.41, "lower_mark_eV": -5.7, "upper_mark_eV": -0.9}, "S 3p": {"electrons_per_atom": 4.7, "centre_eV": -3.51, "lower_mark_eV": -5.6, "upper_mark_eV": -1.2}}, "shares_within_0.3_eV_of_the_valence_band_top_percent": {"S 3p": 53, "Cu 3d": 20, "Cr 3d": 19, "Fe 3d": 4, "the rest": 3}, "shares_within_0.3_eV_of_the_conduction_band_bottom_percent": {"Fe 3d": 68, "Cr 3d": 14, "S 3p": 12, "Cu 3d": 1, "the rest": 5}, "shares_of_the_highest_filled_state_percent": {"S 3p": 74, "Cu 3d": 19, "Fe 3d": 4, "Cr 3d": 1, "the rest": 2}, "shares_of_the_lowest_empty_state_percent": {"Fe 3d": 83, "Cr 3d": 9, "S 3p": 5, "Cu 3d": 1, "the rest": 3}, "other_spins_edge_below_the_valence_band_top_eV": 0.21, "other_spins_edge_above_the_conduction_band_bottom_eV": 0.66, "top_and_bottom_have_opposite_spins": true}, "structure": {"cell": {"a": 9.907}, "sites": [["Cu", "4a", 0, 0, 0], ["Fe", "4c", 0.25, 0.25, 0.25], ["Cr", "16e", 0.6272, 0.6272, 0.6272], ["S", "16e", 0.3826, 0.3826, 0.3826], ["S", "16e", 0.8669, 0.8669, 0.8669]], "relaxed_in": "r²SCAN", "starting_structure": "a measured one from the Crystallography Open Database"}, "ground_state": {"method": "r²SCAN", "program": "our DFT code", "energy_above_hull_meV_per_atom": 0, "magnetic_order": "ferrimagnetic"}, "run_times": {"this_property": ["Our DFT code, r²SCAN single point with density of states (14 atoms, 5×5×5 k-mesh, 10×10×10 k-mesh for the density of states, spin-polarised): 37 s on 16 vCPUs (Intel Xeon)."]}}